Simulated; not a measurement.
{"formula": "RbNdTe2", "space_group": "R-3m", "property": "band gap under pressure", "method": {"name": "r²SCAN+rVV10, from cells of slightly less and more volume with the shape and atoms relaxed, at 0 K", "program": "our DFT code", "known_error": "In our tests of r²SCAN on nine mostly stiff crystals without moments, the gap's dE/d ln V was on average 1.0 eV from the measured one and its dE/dP 7 meV per GPa, though a soft crystal's error per GPa can be many times that; none of those tests used our PAW files with 4f in the core."}, "notes": ["With 4f held in the core, the band edges are those of the other electrons, and the real crystal may have a 4f level between them.", "The slopes leave out spin–orbit coupling, which can change them.", "The remaining notes are on the crystal's structure and ground state.", "Nd is calculated as trivalent, with its 4f electrons held in the core, so their moment and levels are left out. Its PAW file is pslibrary's, regenerated with an added f projector that was set by agreement with VASP.", "The gap in r²SCAN+rVV10 is typically 20 to 30% too narrow, by our tests.", "With spin–orbit coupling a gap in r²SCAN+rVV10 is usually too narrow, so it needn't be nearer the real one than the gap without.", "The ground state's values with spin–orbit coupling are our DFT code's without it, plus the changes that VASP finds in r²SCAN, since our DFT code can't add it with our PAW files that hold 4f electrons in the core."], "caution": "The crystal's structure or ground state is in some doubt; see the notes after the results.", "values": {"gap_slope_with_pressure_meV_per_GPa": -79.8, "gap_slope_with_log_volume_eV": 2.39, "least_direct_gap_slope_with_log_volume_eV": 2.23, "hydrostatic_bulk_modulus_GPa": 29.9}, "structure": {"cell": {"a": 4.608, "c": 25.35}, "sites": [["Rb", "3a", 0, 0, 0], ["Nd", "3b", 0, 0, 0.5], ["Te", "6c", 0, 0, 0.2361]], "relaxed_in": "r²SCAN+rVV10", "starting_structure": "a measured one from the Crystallography Open Database"}, "ground_state": {"method": "r²SCAN+rVV10", "program": "our DFT code", "energy_above_hull_meV_per_atom": 0, "band_gap_eV": 1.54, "band_gap_with_spin_orbit_eV": 1.25, "magnetic_order_without_4f_moments": "none"}, "notes_on_the_results": {"notes": ["With 2% less and more volume (steps of 0.02 in ln V), and the shape and atoms relaxed, the pressure changes by +0.63 and −0.57 GPa, which is a bulk modulus of 29.9 GPa. Each 1% of volume changes a by 0.31% and c by 0.37%.", "The r²SCAN+rVV10 gap changes by −49 meV when squeezed and by +47 meV when stretched, so dE/d ln V is 2.39 eV and dE/dP is −79.8 meV per GPa.", "The least direct gap changes by −46 meV when squeezed and by +43 meV when stretched, so its dE/d ln V is 2.23 eV and its dE/dP is −74.5 meV per GPa.", "The remaining notes are on the crystal's structure and ground state.", "The ground state's band edges weren't searched for again with spin–orbit coupling, so its gap with that may be too wide."]}, "run_times": {"this_property": ["Our DFT code, r²SCAN+rVV10 relaxation in a fixed cell, 5 runs (4 atoms, 256 k-points): from 11 s (1 step) to 17 s (3 steps) on 4 vCPUs (AMD EPYC), summing to 67 s.", "Our DFT code, r²SCAN+rVV10 single point with band energies, 3 runs (4 atoms, 64 k-points, bands at 39 k-points): 8 s each on 4 vCPUs (AMD EPYC), summing to 24 s.", "Together these used 6.1 vCPU-minutes."]}}